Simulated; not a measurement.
{"formula": "Cs2TcF7", "space_group": "C2/c", "property": "electric field gradients and quadrupole couplings", "method": {"name": "r²SCAN", "program": "dft", "known_error": "In our tests on 74 crystals, none a known magnet or with a U, 83 quadrupole couplings lay typically 10% from the measured ones, but small ones can be far off, and in four salts with nearly degenerate d orbitals Fe's Mössbauer splittings were mostly 1.6 to 3 times too large."}, "notes": ["The gradients are for atoms at rest. Vzz is the tensor's principal value of largest size. A coupling is the size of eQVzz/h, for the isotope's tabulated quadrupole moment Q (Stone, IAEA, INDC(NDS)-0833, 2021). A site's number counts its element's sites in the structure's order.", "The gradients are those of the magnetic state, whose order, uneven filling of the orbitals or slight distortion can give a site a gradient or an asymmetry that the structure's symmetry forbids. Where it makes a site's atoms differ, the largest is given. An NQR line leaves out the hyperfine field of that order, which would split it.", "The remaining notes are on the crystal's structure and ground state.", "r²SCAN can choose the wrong magnetic order, or give one to a crystal that really has none."], "caution": "The crystal's structure or ground state is in some doubt; see the notes after the results.", "values": {"sites": {"Cs": {"Vzz_1e21_V_per_m2": 7.13, "asymmetry": 0.54, "Vzz_axis": "at 79° to its shortest bond (to F)", "isotope": "133Cs", "quadrupole_coupling_size_MHz": 0.591, "highest_NQR_line_MHz": 0.123}, "Tc": {"Vzz_1e21_V_per_m2": -13.0, "asymmetry": 0.26, "isotope": "99Tc", "quadrupole_coupling_size_MHz": 40.7, "highest_NQR_line_MHz": 6.75}, "F1": {"Vzz_1e21_V_per_m2": 16.0, "asymmetry": 0.33}, "F2": {"Vzz_1e21_V_per_m2": 16.2, "asymmetry": 0.3}, "F3": {"Vzz_1e21_V_per_m2": 16.5, "asymmetry": 0.28}, "F4": {"Vzz_1e21_V_per_m2": 11.8, "asymmetry": 0.13}}}, "structure": {"cell": {"a": 15.293, "b": 6.439, "c": 10.464, "beta": 134.44}, "sites": [["Cs", "8f", 0.1685, 0.0455, 0.2544], ["Tc", "4e", 0, 0.529, 0.25], ["F", "4e", 0, 0.8304, 0.25], ["F", "8f", 0.069, 0.2835, 0.4035], ["F", "8f", 0.0755, 0.3795, 0.9836], ["F", "8f", 0.1562, 0.4651, 0.8223]], "relaxed_in": "r²SCAN", "starting_structure": "a calculated one from the Alexandria database"}, "ground_state": {"method": "r²SCAN", "program": "dft", "energy_above_hull_meV_per_atom": 0, "magnetic_order": "antiferromagnetic", "kind_of_order_is_decided_in_this_method": false}, "notes_on_the_results": {"notes": ["The remaining notes are on the crystal's structure and ground state.", "The magnetic order is undecided, since the lowest states are too close to rank with confidence.", "Without a U, the gap in r²SCAN of a compound with moments on an open d shell can be several times too narrow."]}, "run_times": {"this_property": ["r²SCAN single point with electric field gradients (20 atoms, 108 k-points, spin-polarised): 40 s on 16 vCPUs (Intel Xeon)."]}}